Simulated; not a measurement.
{"formula": "TiVMn2As4", "space_group": "P2/m", "property": "orbital make-up of the electronic states", "method": {"name": "r²SCAN, with Löwdin's projections of the states", "program": "our DFT code", "known_error": "In our tests on 61 crystals, our DFT code and VASP agreed within 0.05 eV on a centre and 1 point on a share nine times in ten, but another choice of orbitals often changes a share by 10 to 60% of itself, and typically moves a centre by 0.1 eV, or by 0.3 for an early metal's d and 0.7 for a metal's p."}, "notes": ["Our DFT code projects the states on free atoms' orbitals, made orthogonal by Löwdin's method, and our own script averages over energy, so counts and shares are approximate.", "A shell's centre is the mean energy of the middle 80% of its filled states, over all its element's atoms, and its marks are the means around their 10% and 90% points. Its count includes its share of the bonds, so a formally empty shell has one too.", "Energies are from the Fermi level, and states are counted down to −12 eV, or −17 for Ti 3d, V 3d, As 4s and As 4p. A shell may have gaps between its marks, so its centre is a mean and needn't be a level. Weight in a distant band can pull a mark far out, and the centre too.", "Densities of states are of both spins, and are converged to about 5%, except beside narrow peaks and in dips. Those at the Fermi level are averaged over about 0.1 eV, so beside a steep edge they take in its tail.", "The rest of the states lies in shells that aren't named, such as most elements' outer s, or in no orbital, as between the atoms. Most metals' empty p shells aren't projected on, so their neighbours' counts and shares take in part of that weight.", "The remaining notes are on the crystal's structure and ground state.", "r²SCAN can give a metal moments that are too large, or that the real one lacks, and can choose the wrong order."], "structure": {"cell": {"a": 5.919, "b": 3.605, "c": 6.491, "beta": 90.32}, "sites": [["Ti", "1a", 0, 0, 0], ["V", "1h", 0.5, 0.5, 0.5], ["Mn", "1d", 0.5, 0, 0], ["Mn", "1f", 0, 0.5, 0.5], ["As", "2m", 0.2514, 0, 0.6687], ["As", "2n", 0.2543, 0.5, 0.1724]], "relaxed_in": "r²SCAN", "starting_structure": "a calculated one from the Materials Project"}, "values": {"filled_shells": {"Ti 3d": {"electrons_per_atom": 2.9, "centre_eV": -2.27, "lower_mark_eV": -6.4, "upper_mark_eV": -0.3}, "V 3d": {"electrons_per_atom": 3.9, "centre_eV": -1.98, "lower_mark_eV": -5.0, "upper_mark_eV": -0.5}, "Mn 3d": {"electrons_per_atom": 5.5, "centre_eV": -3.38, "lower_mark_eV": -4.9, "upper_mark_eV": -1.5}, "As 4s": {"electrons_per_atom": 1.7, "centre_eV": -11.46, "lower_mark_eV": -12.4, "upper_mark_eV": -8.7}, "As 4p": {"electrons_per_atom": 3.9, "centre_eV": -3.54, "lower_mark_eV": -5.6, "upper_mark_eV": -1.6}}, "states_at_the_fermi_level_per_eV_per_atom": 0.47, "mean_states_per_eV_per_atom_in_ranges_from_the_fermi_level": {"−1.5 to 0 eV": 0.46, "−0.3 to 0 eV": 0.47, "0 to 0.3 eV": 0.45, "0 to 1.5 eV": 0.73}, "shares_at_the_fermi_level_percent": {"Ti 3d": 29, "Mn 3d": 22, "V 3d": 21, "As 4p": 20, "As 4s": 1, "the rest": 6}, "states_at_the_fermi_level_per_eV_per_atom_of_its_element": {"Ti 3d": 1.1, "V 3d": 0.8, "Mn 3d": 0.41, "As 4s": 0.014, "As 4p": 0.19}}, "ground_state": {"method": "r²SCAN", "program": "our DFT code", "energy_above_hull_meV_per_atom": 25, "magnetic_order": "ferromagnetic"}, "notes_on_the_results": {"notes": ["Within 1.5 eV of the Fermi level the density of states, per eV and atom and averaged over about 0.1 eV, is highest (1.31) at the upper end of that range. Within 1.5 eV of the Fermi level it is lowest (0.32) at −0.60 eV."]}, "run_times": {"this_property": ["Our DFT code, r²SCAN single point with density of states (8 atoms, 360 k-points, 1,980-point k-mesh for the density of states, spin-polarised): 81 s on 16 vCPUs (AMD EPYC)."]}}